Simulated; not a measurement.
{"formula": "BaSrFe4O8", "space_group": "Cmc2_1", "property": "Bader charges", "method": {"name": "r²SCAN+U (U = 2.5 eV on Fe), with Bader's analysis of the density", "program": "our DFT code", "known_error": "In our tests on over 100 crystals, our DFT code's and VASP's mean charges of an element differed by 0.01 e in the median, and by about 0.3 e at most, in perchlorates, where our DFT code's match a calculation with all the electrons."}, "notes": ["A Bader charge is not an oxidation state: in a salt it's usually smaller, and in an alloy it also counts how the atoms share the space.", "Our own script averages the atoms' charges, and gives any maximum of the density on a bond between two like atoms of a non-metal or metalloid to those atoms.", "The remaining notes are on the crystal's structure and ground state.", "In our tests on oxides, the gap in r²SCAN with a U missed measured ones by 0.5 eV on average, and was about as often too wide as too narrow.", "r²SCAN+U can choose the wrong magnetic order, or give one to a crystal that really has none."], "values": {"mean_charges_e": {"Ba": 1.61, "Sr": 1.68, "Fe": 1.76, "O": -1.29}, "mean_basin_volumes_Å3": {"Ba": 22.8, "Sr": 18.5, "Fe": 9.8, "O": 15.9}}, "structure": {"cell": {"a": 8.167, "b": 18.859, "c": 5.389}, "sites": [["Ba", "4a", 0, 0.1151, 0], ["Sr", "4a", 0, 0.3684, 0.4679], ["Fe", "8b", 0.2159, 0.2094, 0.4721], ["Fe", "8b", 0.2302, 0.0434, 0.4903], ["O", "4a", 0, 0.046, 0.4862], ["O", "4a", 0, 0.2136, 0.3772], ["O", "8b", 0.1988, 0.3738, 0.8323], ["O", "8b", 0.209, 0.4602, 0.3243], ["O", "8b", 0.222, 0.2054, 0.8195]], "relaxed_in": "r²SCAN+U (U = 2.5 eV on Fe)", "starting_structure": "a calculated one from the Alexandria database"}, "ground_state": {"method": "r²SCAN+U", "program": "our DFT code", "energy_above_hull_meV_per_atom": 13, "magnetic_order": "antiferromagnetic"}, "notes_on_the_results": {"notes": ["The remaining notes are on the crystal's structure and ground state.", "The crystal lies 13 meV per atom above another structure of this formula, a measured one (COD 2106662) in space group P-31m."]}, "run_times": {"this_property": ["Our DFT code, r²SCAN+U single point with Bader charges (56 atoms, 48 k-points, spin-polarised): 2.8 min on 16 vCPUs (AMD EPYC)."]}}